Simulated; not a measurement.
{"formula": "V3CrGa2N2", "space_group": "P3m1", "property": "orbital make-up of the electronic states", "method": {"name": "r²SCAN, with Löwdin's projections of the states", "program": "our DFT code", "known_error": "In our tests on 61 crystals, our DFT code and VASP agreed within 0.05 eV on a centre and 1 point on a share nine times in ten, but another choice of orbitals often changes a share by 10 to 60% of itself, and typically moves a centre by 0.1 eV, or by 0.3 for an early metal's d and 0.7 for a metal's p."}, "notes": ["Our DFT code projects the states on free atoms' orbitals, made orthogonal by Löwdin's method, and our own script averages over energy, so counts and shares are approximate.", "A shell's centre is the mean energy of the middle 80% of its filled states, over all its element's atoms, and its marks are the means around their 10% and 90% points. Its count includes its share of the bonds, so a formally empty shell has one too.", "What a shell has below the lowest energy that is counted, as in the 2s bands of N, O and F, is left out, so its count can be short.", "Energies are from the Fermi level, and states are counted down to −12 eV, or −17 for Ga 4s. A shell may have gaps between its marks, so its centre is a mean and needn't be a level. Weight in a distant band can pull a mark far out, and the centre too.", "Densities of states are of both spins, and are converged to about 5%, except beside narrow peaks and in dips. Those at the Fermi level are averaged over about 0.1 eV, so beside a steep edge they take in its tail.", "The rest of the states lies in shells that aren't named, such as most elements' outer s, or in no orbital, as between the atoms. Most metals' empty p shells aren't projected on, so their neighbours' counts and shares take in part of that weight.", "The remaining notes are on the crystal's structure and ground state.", "r²SCAN can give a metal moments that are too large, or that the real one lacks, and can choose the wrong order."], "caution": "The crystal's structure or ground state is in some doubt; see the notes after the results.", "structure": {"cell": {"a": 2.873, "c": 13.051}, "sites": [["V", "1a", 0, 0, 0], ["V", "1a", 0, 0, 0.3241], ["V", "1b", "1/3", "2/3", 0.4961], ["Cr", "1b", "1/3", "2/3", 0.8191], ["Ga", "1a", 0, 0, 0.6573], ["Ga", "1b", "1/3", "2/3", 0.162], ["N", "1c", "2/3", "1/3", 0.4093], ["N", "1c", "2/3", "1/3", 0.9058]], "relaxed_in": "r²SCAN", "starting_structure": "a calculated one from the Open Quantum Materials Database"}, "values": {"filled_shells": {"V 3d": {"electrons_per_atom": 3.8, "centre_eV": -2.47, "lower_mark_eV": -6.5, "upper_mark_eV": -0.4}, "Cr 3d": {"electrons_per_atom": 4.8, "centre_eV": -2.81, "lower_mark_eV": -6.2, "upper_mark_eV": -0.8}, "Ga 4s": {"electrons_per_atom": 1.1, "centre_eV": -6.86, "lower_mark_eV": -10.2, "upper_mark_eV": -3.2}, "Ga 4p": {"electrons_per_atom": 2.3, "centre_eV": -3.78, "lower_mark_eV": -8.3, "upper_mark_eV": -1.5}, "N 2p": {"electrons_per_atom": 4.1, "centre_eV": -6.17, "lower_mark_eV": -7.6, "upper_mark_eV": -3.9}}, "states_at_the_fermi_level_per_eV_per_atom": 0.52, "mean_states_per_eV_per_atom_in_ranges_from_the_fermi_level": {"−1.5 to 0 eV": 0.52, "−0.3 to 0 eV": 0.53, "0 to 0.3 eV": 0.61, "0 to 1.5 eV": 0.78}, "shares_at_the_fermi_level_percent": {"V 3d": 76, "Cr 3d": 12, "Ga 4p": 5, "N 2p": 4, "Ga 4s": 1, "the rest": 2}, "states_at_the_fermi_level_per_eV_per_atom_of_its_element": {"V 3d": 1.06, "Cr 3d": 0.5, "Ga 4s": 0.017, "Ga 4p": 0.1, "N 2p": 0.087}}, "ground_state": {"method": "r²SCAN", "program": "our DFT code", "energy_above_hull_meV_per_atom": 47, "magnetic_order": "antiferromagnetic"}, "notes_on_the_results": {"notes": ["Within 1.5 eV of the Fermi level the density of states, per eV and atom and averaged over about 0.1 eV, is highest (1.08) at +1.45 eV. Within 1.5 eV of the Fermi level it is lowest (0.38) at −1.45 eV.", "The remaining notes are on the crystal's structure and ground state.", "In its magnetic order, a distortion strains the crystal by up to 1.2% and shifts atoms by up to 0.07 Å, which is averaged out in the structure that is given."]}, "run_times": {"this_property": ["Our DFT code, r²SCAN single point with density of states (16 atoms, 252 k-points, 1,495-point k-mesh for the density of states, spin-polarised): 3.2 min on 16 vCPUs (Intel Xeon)."]}}